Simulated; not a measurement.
{"formula": "KTlW2O8", "space_group": "C2/c", "property": "electric field gradients and quadrupole couplings", "method": {"name": "r²SCAN", "program": "dft", "known_error": "In our tests on 74 crystals, 83 quadrupole couplings of various elements lay typically 10% from the measured ones, and within 25% four times in five, though small ones can be far off."}, "notes": ["The gradients are for atoms at rest. Vzz is the tensor's principal value of largest size. A coupling is the size of eQVzz/h, for the isotope's tabulated quadrupole moment Q (Stone, IAEA, INDC(NDS)-0833, 2021). A site's number counts its element's sites in the structure's order.", "Spin–orbit coupling is left out, which can move the gradients at and beside Tl and W. In our tests it moved some heavy elements' by next to nothing, and Bi's in Bi₂Se₃ by over half.", "We haven't compared a gradient at Tl and W with measurement, so the known error doesn't cover it.", "The remaining notes are on the crystal's structure and ground state.", "The gap in r²SCAN is typically 20 to 30% too narrow, by our tests."], "caution": "Some of these results are doubtful; see the notes after them.", "values": {"sites": {"K": {"Vzz_1e21_V_per_m2": -0.73, "asymmetry": 0.54, "Vzz_axis": "at 31° to its shortest bond (to O)", "isotope": "39K", "quadrupole_coupling_size_MHz": 1.06, "highest_NQR_line_MHz": 0.554}, "Tl": {"Vzz_1e21_V_per_m2": 16.9, "asymmetry": 0.26}, "W": {"Vzz_1e21_V_per_m2": 20.1, "asymmetry": 0.76}, "O1": {"Vzz_1e21_V_per_m2": 5.74, "asymmetry": 1.0, "isotope": "17O", "quadrupole_coupling_size_MHz": 3.55, "highest_NQR_line_MHz": 0.941}, "O2": {"Vzz_1e21_V_per_m2": 3.31, "asymmetry": 0.48, "isotope": "17O", "quadrupole_coupling_size_MHz": 2.05, "highest_NQR_line_MHz": 0.59}, "O3": {"Vzz_1e21_V_per_m2": 3.01, "asymmetry": 0.29, "isotope": "17O", "quadrupole_coupling_size_MHz": 1.86, "highest_NQR_line_MHz": 0.549}, "O4": {"Vzz_1e21_V_per_m2": 5.7, "asymmetry": 0.55, "isotope": "17O", "quadrupole_coupling_size_MHz": 3.53, "highest_NQR_line_MHz": 1.01}}}, "structure": {"cell": {"a": 10.969, "b": 10.332, "c": 7.471, "beta": 131.31}, "sites": [["K", "4e", 0, 0.2082, 0.25], ["Tl", "4e", 0, 0.7718, 0.25], ["W", "8f", 0.1994, 0.4988, 0.2299], ["O", "8f", 0.0133, 0.3904, 0.9614], ["O", "8f", 0.1375, 0.099, 0.6923], ["O", "8f", 0.1901, 0.4334, 0.444], ["O", "8f", 0.2038, 0.1504, 0.1245]], "relaxed_in": "r²SCAN", "starting_structure": "a guess, made by putting other elements into another crystal's structure, and relaxing or resizing it with learned potentials"}, "ground_state": {"method": "r²SCAN", "program": "dft", "energy_above_hull_meV_per_atom": 0, "magnetic_order": "none"}, "notes_on_the_results": {"notes": ["Where the asymmetry is near 1, Vzz's sign and axis say little."]}, "run_times": {"this_property": ["r²SCAN single point with electric field gradients (24 atoms, 5×5×5 k-mesh): 4 s on 16 vCPUs (AMD EPYC)."]}}